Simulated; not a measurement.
{"formula": "TiNbAuGa", "space_group": "Pmmm", "property": "Mössbauer parameters", "of": {"nucleus": "197Au"}, "method": {"name": "r²SCAN", "program": "dft", "known_error": "Those of linear gold(I) were 11 to 38% too small, and those of square-planar gold(III) up to 1.9 mm/s off, most of all where the measured one is near zero. These runs use the DFT code's usual PAW data, as the ground state did."}, "notes": ["The hyperfine field rests on the calculated magnetic order, leaves out its orbital and dipolar parts, which can be as large, and isn't given as a value. It has hardly been tested at this nucleus, and may be several times off.", "Spin–orbit coupling is left out, which can move the gradients at and beside Au. In our tests it moved some heavy elements' by next to nothing, and Bi's in Bi₂Se₃ by over half.", "The gradients are those of the magnetic state, whose order, uneven filling of the orbitals or slight distortion can give a site a gradient or an asymmetry that the structure's symmetry forbids.", "Where the asymmetry is near 1, the signs and Vzz's axis say little.", "The line was fitted to shifts from −1.47 to +2.45 mm/s, so one outside that range may be further off."], "caution": "The crystal's structure or ground state is in some doubt; see the notes after the results.", "values": {"sites": {"Au": {"isomer_shift_mm_per_s": null, "quadrupole_splitting_mm_per_s": -2.86, "Vzz_1e21_V_per_m2": -24.4, "asymmetry": 0.81, "Vzz_axis": "along b", "contact_hyperfine_field_T": null}}}, "structure": {"cell": {"a": 3.848, "b": 4.079, "c": 4.2}, "sites": [["Ti", "1a", 0, 0, 0], ["Nb", "1d", 0.5, 0, 0.5], ["Au", "1f", 0.5, 0.5, 0], ["Ga", "1g", 0, 0.5, 0.5]], "relaxed_in": "r²SCAN", "starting_structure": "a calculated one from the Alexandria database"}, "ground_state": {"method": "r²SCAN", "program": "dft", "energy_above_hull_meV_per_atom": 84, "magnetic_order": "antiferromagnetic"}, "notes_on_the_results": {"notes": ["The parameters are for atoms at rest. Velocities are for the γ ray of 77.3 keV. The splitting has the sign of eQVzz, for the ground level's tabulated quadrupole moment Q of +547 mb (Stone, IAEA, INDC(NDS)-0833, 2021).", "At Au the isomer shift comes out as +4.42 mm/s.", "At Au the calculation gives a contact hyperfine field of zero.", "By Löwdin's projections in the DFT code, Au's d orbitals hold 9.48 electrons, and dxy + dx²−y² − (dxz + dyz)/2 − dz² is +0.03, with z along the axis of Vzz. These counts move charge from anions to cations, so they compare only between sites with like neighbours, and to about 0.03 electron. A positive imbalance makes Vzz more positive, but uneven p orbitals, which aren't counted, often outweigh it.", "The isomer shift is against a source in Pt, from the density at the nucleus by a straight line that is fitted to the measured shifts of 12 sites. It misses those by nearly a fifth of their range, so the shift isn't given as a value.", "The remaining notes are on the crystal's structure and ground state.", "Only some starts reach its moments, and DFT often gives such a metal moments that the real one lacks, so this one's may not be real."]}, "run_times": {"this_property": ["r²SCAN single point with electric field gradients (8 atoms, 3,060 k-points, spin-polarised): 2.9 min on 16 vCPUs (Intel Xeon).", "r²SCAN single point with electric field gradients on a coarser k-mesh as a check (8 atoms, 1,452 k-points, spin-polarised): 74 s on 16 vCPUs (Intel Xeon).", "r²SCAN single point (8 atoms, 1,584 k-points, spin-polarised): 32 s on 16 vCPUs (AMD EPYC).", "Together these used 75 vCPU-minutes."]}}